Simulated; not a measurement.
{"formula": "CsCr5S8", "space_group": "C2/m", "property": "Bader charges", "method": {"name": "r²SCAN, with Bader's analysis of the density", "program": "our DFT code", "known_error": "In our tests on over 100 crystals, our DFT code's and VASP's mean charges of an element differed by 0.01 e in the median, and by about 0.3 e at most, in perchlorates, where our DFT code's match a calculation with all the electrons."}, "notes": ["Sites are numbered by element in the order of the structure's list, and are given only where an element's atoms differ by 0.05 e or more.", "A Bader charge is not an oxidation state: in a salt it's usually smaller, and in an alloy it also counts how the atoms share the space.", "Our own script averages the atoms' charges, and gives any maximum of the density on a bond between two like atoms of a non-metal or metalloid to those atoms.", "The remaining notes are on the crystal's structure and ground state.", "r²SCAN can choose the wrong magnetic order, or give one to a crystal that really has none."], "caution": "The crystal's structure or ground state is in some doubt; see the notes after the results.", "values": {"mean_charges_e": {"Cs": 0.83, "Cr": 1.4, "S": -0.98}, "charges_of_unlike_sites_e": {"S1": -0.99, "S2": -1.07, "S3": -0.91, "S4": -0.95}, "mean_basin_volumes_Å3": {"Cs": 32.2, "Cr": 9.7, "S": 23.7}}, "structure": {"cell": {"a": 18.07, "b": 3.516, "c": 8.819, "beta": 105.23}, "sites": [["Cs", "2a", 0, 0, 0], ["Cr", "2d", 0, 0.5, 0.5], ["Cr", "4i", 0.1617, 0, 0.4847], ["Cr", "4i", 0.2055, 0, 0.833], ["S", "4i", 0.0762, 0, 0.6494], ["S", "4i", 0.2597, 0, 0.3403], ["S", "4i", 0.3269, 0, 0.0164], ["S", "4i", 0.4106, 0, 0.6599]], "relaxed_in": "r²SCAN", "starting_structure": "a measured one from the Crystallography Open Database"}, "ground_state": {"method": "r²SCAN", "program": "our DFT code", "energy_above_hull_meV_per_atom": 0, "magnetic_order": "antiferromagnetic"}, "notes_on_the_results": {"notes": ["The remaining notes are on the crystal's structure and ground state.", "Learned potentials relaxed some other structures of this formula and put them higher, and DFT didn't calculate them, so one may still be lower.", "Without a U, the gap in r²SCAN of a compound with moments on an open d shell can be several times too narrow."]}, "run_times": {"this_property": ["Our DFT code, r²SCAN single point with Bader charges (28 atoms, 96 k-points, spin-polarised): 76 s on 16 vCPUs (AMD EPYC)."]}}